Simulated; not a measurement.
{"formula": "Li2AgUBr8", "space_group": "P-1", "property": "Bader charges", "method": {"name": "r²SCAN+U (U = 1 eV on uranium), with Bader's analysis of the density", "program": "our DFT code", "known_error": "In our tests on over 100 crystals, our DFT code's and VASP's mean charges of an element differed by 0.01 e in the median, and by about 0.3 e at most, in perchlorates, where our DFT code's match a calculation with all the electrons."}, "notes": ["Sites are numbered by element in the order of the structure's list, and are given only where an element's atoms differ by 0.05 e or more.", "A Bader charge is not an oxidation state: in a salt it's usually smaller, and in an alloy it also counts how the atoms share the space.", "Our own script averages the atoms' charges, and gives any maximum of the density on a bond between two like atoms of a non-metal or metalloid to those atoms.", "The values leave out spin–orbit coupling.", "The remaining notes are on the crystal's structure and ground state.", "The ground state's moments on uranium are the spins alone, without the orbital moments that spin–orbit coupling brings. The real moments on uranium, and their order, may be quite different, or they may vanish.", "In our tests on UO₂, CeO₂ and CeF₃, the gap in r²SCAN+U was about 1 to 3 eV too narrow (against the measured gaps in Chen and Kaltsoyannis, J. Phys. Chem. C 126, 11426, 2022; Lukens et al., Chemical Science, 2023; and Itoh et al., Journal of Luminescence, 2009).", "r²SCAN+U can choose the wrong magnetic order, or give one to a crystal that really has none."], "caution": "The crystal's structure or ground state is in some doubt; see the notes after the results.", "values": {"mean_charges_e": {"Li": 0.9, "Ag": 0.53, "U": 2.3, "Br": -0.58}, "charges_of_unlike_sites_e": {"Br1": -0.46, "Br2": -0.59, "Br3": -0.72, "Br4": -0.55}, "mean_basin_volumes_Å3": {"Li": 4.1, "Ag": 23.1, "U": 18.8, "Br": 41.0}}, "structure": {"cell": {"a": 6.758, "b": 7.127, "c": 9.365, "alpha": 64.04, "beta": 78.94, "gamma": 71.47}, "sites": [["Li", "2i", 0.437, 0.5265, 0.8345], ["Ag", "1a", 0, 0, 0], ["U", "1g", 0, 0.5, 0.5], ["Br", "2i", 0.0914, 0.8799, 0.342], ["Br", "2i", 0.089, 0.4766, 0.7823], ["Br", "2i", 0.3816, 0.805, 0.9442], ["Br", "2i", 0.4015, 0.2947, 0.4526]], "relaxed_in": "r²SCAN+U (U = 1 eV on uranium)", "starting_structure": "a calculated one from the Alexandria database"}, "ground_state": {"method": "r²SCAN+U", "program": "our DFT code", "energy_above_hull_meV_per_atom": 42, "magnetic_order": "antiferromagnetic", "kind_of_order_is_decided_in_this_method": false}, "notes_on_the_results": {"notes": ["The remaining notes are on the crystal's structure and ground state.", "Started from a learned potential's guess instead, DFT relaxes the crystal into another form, with space group P2/m and 30.91 Å³ per atom, which is 13 meV per atom lower, and which the energy above the hull doesn't count.", "The magnetic order is undecided, since the lowest states are too close to rank with confidence."]}, "run_times": {"this_property": ["Our DFT code, r²SCAN+U single point with Bader charges (24 atoms, 60 k-points, spin-polarised): 2.2 min on 16 vCPUs (Intel Xeon)."]}}